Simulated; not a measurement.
{"property": "hyperfine couplings of a paramagnetic defect, as ESR and ENDOR would see them", "host": "bixbyite Y₂O₃", "formula": "Y2O3", "defect": "Ge on a site of Y next to an interstitial O", "symbol": "Ge_Y–O_i", "charge": 2, "spin_S": "1/2", "lies_on": "site 2 of Y's 2 kinds (6 O at a mean 2.28 Å in the crystal)", "method": "Every coupling is calculated by DFT, and not measured, in the plane-wave PAW program VASP 6.6.1 (a patched build), with the tensors as in Szász, Hornos, Marsman and Gali (Phys. Rev. B 88, 075202). Each is under its method's name: the screened hybrid HSE06; DD-PBE0, an unscreened hybrid with a share of 1/ε∞ = 0.267 of exact exchange (with ε∞ from r²SCAN in our DFT code); the meta-GGA r²SCAN; or the GGA PBEsol. With less exact exchange a trapped carrier tends to spread further. The cell has 160 sites, on r²SCAN's lattice from our DFT code, with the Γ point alone, a cutoff of 400 eV and the PAW files Ge_d_GW, O and Y_sv. The starting structure and the spin came from an earlier search over sites, shapes and spins, in r²SCAN and HSE06 in our DFT code. HSE06 relaxed it at that spin, aiming at forces under 0.05 eV/Å. Each method was then made self-consistent at that one structure and spin, from HSE06's orbitals. The contact term includes VASP's perturbative term for the core's polarisation at O, which VASP finds with a GGA's potential in every method. It leaves out the frozen core's polarisation at Ge and Y. The calculation is scalar-relativistic, with no spin–orbit coupling, and so has no g shift and no orbital term. It has no vibrations either. Nuclear spins, moments and abundances are from EasySpin's table, after Stone (IAEA INDC(NDS)-0658 and 0650).", "lab_check": "For nuclei other than transition-metal guests' own, the method passed its check against 73 measured couplings of 45 centres: HSE06's median error in a coupling's size was 7%, with 65 within 30%. DD-PBE0's was 7%, r²SCAN's 10% and PBEsol's 19%. HSE06's median error in 16 measured quadrupole couplings' sizes was 8%, and 58 of 71 centres had the point group of their source's model. Signs weren't checked, and many of the measured values were read from abstracts or from others' tables. Another 8 measured centres have no finished calculation.", "known_error": "In tests in HSE06 on a few centres, the largest coupling of the atom with the most spin changed by up to 7% in a cell twice as large (5 centres, in SiC, AlN, Si₃N₄ and HfO₂), by up to 3% with a higher cutoff and finer grids (9 centres), and by under 1% when relaxed further (10). In the first two of those tests, weaker couplings changed by up to 11% and 6%. All of those were at the Γ point. For five more centres in smaller cells of InGaZnO₄, In₂O₃ and ZnO, three of them at a mean-value point, the higher cutoff and finer grids changed none by over 4%. In narrower gaps the spin reaches further, and the errors are larger: for Se⁺ in Si, in PBEsol, 512 sites on a mesh changed the nearest Si's coupling by about 20%, and a weaker one by over a factor of two. Each PAW file was tested on a few small radicals or free ions, against all-electron X2C in PySCF in the same functional, with the coupling's operator by our own code. Each isotope below has VASP's error in a for the worst test with s-like spin, and for the worst with pure p or d spin, whose a comes from polarisation alone, where there was such a test. Those errors are percentages of the all-electron HSE06 value, and a positive one lies on the side away from zero. With p or d spin, much of r²SCAN's and PBEsol's difference from HSE06 in a is this error in the core's treatment, so b and the atoms' spins compare the functionals more fairly. The field gradients weren't tested in that way. Quadrupole couplings of B, Zn, Ga, Ge and In may be somewhat off. Searching 61 defects again, with three times the random moves, found a lower state at 7 of their 183 stable charges (4%).", "definitions": "Couplings are for H = S·A·I, with the state's whole spin S, and include the sign of the isotope's magnetic moment. The isotropic part a is the contact term. The axial part b is half of the dipolar principal value of largest size, so an axial tensor has a + 2b along its axis and a − b across it. At g = 2, 28.0 MHz splits a line by 1 mT. Vzz is the electric field gradient's principal value of largest size, and η is |Vxx − Vyy|/|Vzz|. In the methods other than HSE06, b and Vzz are from the principal values whose axes lie nearest to HSE06's. An atom's spin is the net spin, in electrons, of all the space that is nearer to it than to any other atom, so a vacancy's is shared among its neighbours. The parts by angular momentum are those within its PAW sphere, which misses much of a diffuse orbital and can take in some of a neighbour's. Places are in Å from the defect's middle. They and the axes are in the Cartesian frame of the primitive cell below. A small v is a vacancy.", "structure_in_HSE06": {"in_words": "One O lies between the sites, with 1 O at 1.44 Å, 1 Ge at 1.92 Å and 2 Y at 2.54 to 2.68 Å. One Ge lies 0.40 Å from a 6-fold site of Y, with 5 O at 1.80 to 1.97 Å. Those two atoms are 1.92 Å apart.", "atoms_as_element_x_y_z_spin": ["O 0.22 0.85 -0.38 0.06", "Ge -0.22 -0.85 0.38 0.00", "O 1.00 0.93 -1.59 0.01", "O -1.54 -1.55 -0.63 0.00", "O 0.61 -1.71 1.77 0.01", "O -1.32 0.24 1.47 0.01", "O 1.07 -1.77 -0.79 0.00", "Y 2.36 2.18 -0.09 -0.01", "O 1.54 1.25 1.80 0.83", "Y -0.41 2.56 -2.34 0.00", "O 0.93 3.74 -0.85 0.00"]}, "spin_on_all_atoms_by_element": {"HSE06": {"Ge": 0.0, "O": 1.03, "Y": -0.02}, "DD-PBE0": {"Ge": 0.0, "O": 1.03, "Y": -0.02}, "r²SCAN": {"Ge": 0.0, "O": 1.03, "Y": -0.02}, "PBEsol": {"Ge": 0.0, "O": 1.02, "Y": -0.02}}, "isotopes": {"¹⁷O": {"I": "5/2", "γ/2π_MHz/T": -5.774, "Q_barn": -0.0256, "natural_abundance_percent": 0.038, "tests_on_radicals": {"with s-like spin": {"all_electron_a_in_HSE06_MHz": -275, "VASP's_error_percent": {"HSE06": 3, "r²SCAN": 15, "PBEsol": 6}}, "with pure p spin": {"all_electron_a_in_HSE06_MHz": -58.8, "VASP's_error_percent": {"HSE06": 5, "r²SCAN": 69, "PBEsol": 19}}, "VASP's_error_in_b_in_HSE06_percent": 2}}, "⁷³Ge": {"I": "9/2", "γ/2π_MHz/T": -1.49, "Q_barn": -0.19, "natural_abundance_percent": 7.73, "tests_on_radicals": {"with s-like spin": {"all_electron_a_in_HSE06_MHz": -209, "VASP's_error_percent": {"HSE06": -3, "r²SCAN": -4, "PBEsol": 0}}, "with pure p spin": {"all_electron_a_in_HSE06_MHz": -60.2, "VASP's_error_percent": {"HSE06": -12, "r²SCAN": -18, "PBEsol": 1}}, "VASP's_error_in_b_in_HSE06_percent": -1}}, "⁸⁹Y": {"I": "1/2", "γ/2π_MHz/T": -2.095, "natural_abundance_percent": 100.0, "tests_on_radicals": {"with pure d spin": "none", "with s-like spin": {"all_electron_a_in_HSE06_MHz": -782, "VASP's_error_percent": {"HSE06": 3, "r²SCAN": 4, "PBEsol": 3}}, "VASP's_error_in_b_in_HSE06_percent": 8}}}, "about_the_shells": "No symmetry was imposed on the runs. The approximate point group has those of the crystal's operations that keep the nearby atoms within 0.07 Å (0.2 Å in a flexible network, if its bonds match), and the main spins and their couplings within 15%, in HSE06 or on a mesh if one was run. Spins and tensors are averaged over it, since the supercell and its k-point often have less symmetry than the defect. Where they split like nuclei by more than that, the group found is too low. A shell is the nuclei of one element that lie about as far from the defect's middle and whose principal values match within about 5% of the largest, by symmetry or by chance. Its values are their mean, and its place, neighbours and axis are those of one of them. Only the defect's own atoms, those with the most spin and the most strongly coupled are given, and none that lies nearly as close to the defect's image in the next cell. The values are for one frozen structure, whose spin can be gathered on fewer atoms than ESR finds. A real centre that hops or tunnels between like distortions shows their average, and one on another of the host's sites may differ.", "approximate_point_group": "C1", "shells": [{"nucleus": "¹⁷O", "count": 1, "role": "the defect's own", "place_Å": "0.22 0.85 -0.38", "from_the_nearest_atom_with_the_most_spin_Å": 2.58, "neighbours": "1 O at 1.44 Å, 1 Ge at 1.92 Å and 2 Y at 2.54 to 2.68 Å", "spin_on_each_atom": {"HSE06": 0.065, "DD-PBE0": 0.061, "r²SCAN": 0.095, "PBEsol": 0.128}, "spin_in_its_sphere_in_HSE06": {"s": 0.002, "p": 0.062}, "isotropic_a_MHz": {"HSE06": -15.8, "DD-PBE0": -16.0, "r²SCAN": -18.8, "PBEsol": -11.1}, "core's_part_of_a_in_HSE06_MHz": 10.9, "axial_b_MHz": {"HSE06": -12.7, "DD-PBE0": -12.0, "r²SCAN": -18.0, "PBEsol": -22.6}, "principal_values_in_HSE06_MHz": [-41.3, -3.26, -2.9], "axis_of_b_in_HSE06": "0.77 0.15 0.62", "quadrupole_coupling_eQVzz/h_MHz": {"HSE06": -16.7, "DD-PBE0": -16.8, "r²SCAN": -16.4, "PBEsol": -15.6}, "η_in_HSE06": 0.28}, {"nucleus": "⁷³Ge", "count": 1, "role": "the defect's own", "place_Å": "-0.22 -0.85 0.38", "from_the_nearest_atom_with_the_most_spin_Å": 3.09, "neighbours": "5 O at 1.80 to 1.97 Å", "spin_on_each_atom": {"HSE06": -0.003, "DD-PBE0": -0.003, "r²SCAN": -0.004, "PBEsol": -0.002}, "spin_in_its_sphere_in_HSE06": {"p": -0.001, "d": -0.001}, "isotropic_a_MHz": {"HSE06": 1.17, "DD-PBE0": 1.1, "r²SCAN": 1.83, "PBEsol": 2.27}, "axial_b_MHz": {"HSE06": -0.06, "DD-PBE0": -0.06, "r²SCAN": -0.08, "PBEsol": -0.08}, "principal_values_in_HSE06_MHz": [1.27, 1.19, 1.05], "axis_of_b_in_HSE06": "0.21 0.46 0.86", "quadrupole_coupling_eQVzz/h_MHz": {"HSE06": -31.2, "DD-PBE0": -31.4, "r²SCAN": -29.6, "PBEsol": -29.3}, "η_in_HSE06": 0.56}, {"nucleus": "¹⁷O", "count": 1, "role": "the one with the most spin in HSE06", "place_Å": "1.54 1.25 1.80", "neighbours": "3 Y at 2.26 to 2.35 Å and 1 O at 2.58 Å", "spin_on_each_atom": {"HSE06": 0.834, "DD-PBE0": 0.847, "r²SCAN": 0.732, "PBEsol": 0.591}, "spin_in_its_sphere_in_HSE06": {"s": 0.011, "p": 0.665}, "isotropic_a_MHz": {"HSE06": -42.2, "DD-PBE0": -43.3, "r²SCAN": -84.1, "PBEsol": -21.5}, "core's_part_of_a_in_HSE06_MHz": 105, "axial_b_MHz": {"HSE06": -123, "DD-PBE0": -125, "r²SCAN": -110, "PBEsol": -86.2}, "principal_values_in_HSE06_MHz": [-288, 81.2, 79.8], "axis_of_b_in_HSE06": "0.59 0.55 0.59", "quadrupole_coupling_eQVzz/h_MHz": {"HSE06": -14.7, "DD-PBE0": -14.9, "r²SCAN": -12.7, "PBEsol": -9.66}, "η_in_HSE06": 0.06}, {"nucleus": "¹⁷O", "count": 1, "place_Å": "3.35 3.27 1.59", "from_the_nearest_atom_with_the_most_spin_Å": 2.73, "neighbours": "4 Y at 2.23 to 2.34 Å", "spin_on_each_atom": {"HSE06": 0.059, "DD-PBE0": 0.056, "r²SCAN": 0.079, "PBEsol": 0.093}, "spin_in_its_sphere_in_HSE06": {"s": 0.002, "p": 0.055}, "isotropic_a_MHz": {"HSE06": -10.9, "DD-PBE0": -11.0, "r²SCAN": -13.5, "PBEsol": -6.22}, "core's_part_of_a_in_HSE06_MHz": 8.94, "axial_b_MHz": {"HSE06": -10.6, "DD-PBE0": -10.1, "r²SCAN": -13.3, "PBEsol": -14.5}, "principal_values_in_HSE06_MHz": [-32.0, -0.35, -0.28], "axis_of_b_in_HSE06": "0.59 0.73 -0.34", "quadrupole_coupling_eQVzz/h_MHz": {"HSE06": 0.81, "DD-PBE0": 0.8, "r²SCAN": 1.0, "PBEsol": 0.98}, "η_in_HSE06": 0.42}, {"nucleus": "¹⁷O", "count": 1, "place_Å": "1.00 0.93 -1.59", "from_the_nearest_atom_with_the_most_spin_Å": 3.45, "neighbours": "1 O at 1.44 Å and 3 Y at 2.25 to 2.39 Å", "spin_on_each_atom": {"HSE06": 0.015, "DD-PBE0": 0.013, "r²SCAN": 0.036, "PBEsol": 0.065}, "spin_in_its_sphere_in_HSE06": {"p": 0.012}, "isotropic_a_MHz": {"HSE06": -1.15, "DD-PBE0": -1.05, "r²SCAN": -3.81, "PBEsol": -1.96}, "core's_part_of_a_in_HSE06_MHz": 2.25, "axial_b_MHz": {"HSE06": -3.91, "DD-PBE0": -3.54, "r²SCAN": -7.44, "PBEsol": -11.6}, "principal_values_in_HSE06_MHz": [-8.96, 3.64, 1.86], "axis_of_b_in_HSE06": "0.57 0.18 0.80", "quadrupole_coupling_eQVzz/h_MHz": {"HSE06": -18.8, "DD-PBE0": -18.9, "r²SCAN": -18.5, "PBEsol": -17.3}, "η_in_HSE06": 0.03}, {"nucleus": "⁸⁹Y", "count": 1, "place_Å": "2.36 2.18 -0.09", "from_the_nearest_atom_with_the_most_spin_Å": 2.26, "neighbours": "7 O at 2.23 to 2.54 Å", "spin_on_each_atom": {"HSE06": -0.011, "DD-PBE0": -0.011, "r²SCAN": -0.011, "PBEsol": -0.009}, "spin_in_its_sphere_in_HSE06": {"s": -0.001, "p": -0.006, "d": -0.013, "f": -0.001}, "isotropic_a_MHz": {"HSE06": 5.71, "DD-PBE0": 5.84, "r²SCAN": 5.31, "PBEsol": 3.57}, "axial_b_MHz": {"HSE06": 0.21, "DD-PBE0": 0.22, "r²SCAN": 0.26, "PBEsol": 0.17}, "principal_values_in_HSE06_MHz": [6.13, 5.56, 5.44], "axis_of_b_in_HSE06": "-0.40 -0.39 0.83"}, {"nucleus": "⁸⁹Y", "count": 1, "place_Å": "-0.36 1.78 3.06", "from_the_nearest_atom_with_the_most_spin_Å": 2.33, "neighbours": "6 O at 2.21 to 2.41 Å", "spin_on_each_atom": {"HSE06": -0.006, "DD-PBE0": -0.006, "r²SCAN": -0.007, "PBEsol": -0.006}, "spin_in_its_sphere_in_HSE06": {"s": -0.001, "p": -0.004, "d": -0.007}, "isotropic_a_MHz": {"HSE06": 5.36, "DD-PBE0": 5.42, "r²SCAN": 5.34, "PBEsol": 4.05}, "axial_b_MHz": {"HSE06": 0.18, "DD-PBE0": 0.19, "r²SCAN": 0.2, "PBEsol": 0.11}, "principal_values_in_HSE06_MHz": [5.71, 5.32, 5.05], "axis_of_b_in_HSE06": "0.82 0.23 -0.53"}, {"nucleus": "⁸⁹Y", "count": 1, "place_Å": "2.35 -0.56 3.07", "from_the_nearest_atom_with_the_most_spin_Å": 2.35, "neighbours": "6 O at 2.20 to 2.46 Å", "spin_on_each_atom": {"HSE06": -0.005, "DD-PBE0": -0.005, "r²SCAN": -0.005, "PBEsol": -0.004}, "spin_in_its_sphere_in_HSE06": {"s": -0.001, "p": -0.004, "d": -0.005, "f": 0.001}, "isotropic_a_MHz": {"HSE06": 4.99, "DD-PBE0": 5.05, "r²SCAN": 5.11, "PBEsol": 3.89}, "axial_b_MHz": {"HSE06": 0.2, "DD-PBE0": 0.21, "r²SCAN": 0.2, "PBEsol": 0.07}, "principal_values_in_HSE06_MHz": [5.39, 4.8, 4.79], "axis_of_b_in_HSE06": "0.44 -0.50 0.75"}], "agreement_between_methods": {"about": "Each is against HSE06. The overlap is 1 − Σ|s − s′|/Σ(|s| + |s′|) over all atoms, and is 1 where their spins are the same. The counts and the mean are over the shells above that have a principal value of 5 MHz or more in HSE06, and the mean is of the changes' sizes, in the principal value whose axis lies nearest to that of HSE06's largest. DD-PBE0 has nearly HSE06's share of exact exchange in this host, so their agreement is little test.", "DD-PBE0": {"overlap_of_the_atoms'_spins": 0.99, "shells_with_the_same_sign_of_a": "7 of 7", "same_strongest_shell": true, "mean_change_in_the_largest_principal_value_percent": 3}, "r²SCAN": {"overlap_of_the_atoms'_spins": 0.9, "shells_with_the_same_sign_of_a": "7 of 7", "same_strongest_shell": true, "mean_change_in_the_largest_principal_value_percent": 26}, "PBEsol": {"overlap_of_the_atoms'_spins": 0.77, "shells_with_the_same_sign_of_a": "7 of 7", "same_strongest_shell": true, "mean_change_in_the_largest_principal_value_percent": 49}}, "host_crystal": {"space_group": "Ia-3", "primitive_cell_Å": ["5.3045 5.3045 5.3045", "5.3045 -5.3045 -5.3045", "-5.3045 5.3045 -5.3045"], "supercell_matrix": [[-1, 1, 0], [0, -1, 1], [1, 2, 1]], "nearest_image_Å": 15}, "run_times": ["a rough start in PBEsol or PBEsol+U, an HSE06 relaxation, and the couplings in HSE06 and then in the three other methods, in VASP (161 atoms): 10,142 s on 32 vCPUs (AMD EPYC)."]}